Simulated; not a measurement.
{"formula": "PrSn2", "space_group": "Cmmm", "property": "surface energy and work function", "of": {"face": "(0 0 1)", "termination": "half a plane of Sn, with Pr2Sn at 2.29 Å beneath it as cut"}, "method": {"name": "r²SCAN on a slab", "program": "our DFT code", "known_error": "In our r²SCAN tests, work functions were 0.2 eV too low on average and up to 0.7 (37 faces of 16 crystals), and five elements' mean surface energies within 21% of measurement; compounds' are untested."}, "notes": ["The surface stress is rough: in our test on one face of a metal, it went from 0.8 to 1.9 N/m with the mesh and the thickness.", "The cut leaves half of one plane on each side, and a face that ends in a whole plane can have very different values.", "The cut breaks 21.3 Pr–Sn (3.30 to 3.61 Å) and 5.3 Sn–Sn (3.20 Å) bonds per nm², for the two new faces together.", "The slab is bare and stoichiometric. A learned potential (PET-OMat) chose its cut and starting positions, from which r²SCAN relaxed it. A reconstruction may have been missed, and no other thickness was tried.", "The values leave out spin–orbit coupling.", "The remaining notes are on the crystal's structure and ground state.", "Pr is calculated as trivalent, with its 4f electrons held in the core, so their moment and levels are left out. Its PAW file is pslibrary's, regenerated with an added f projector that was set by agreement with VASP.", "The ground state's values with spin–orbit coupling are our DFT code's without it, plus the changes that VASP finds in r²SCAN, since our DFT code can't add it with our PAW files that hold 4f electrons in the core."], "values": {"surface_energy_J_per_m2": 0.99, "work_function_eV": 3.97, "tensile_surface_stress_averaged_over_directions_N_per_m": 0.2, "outer_atoms_move_out_from_slab_middle_A": {"Sn": {"least": -0.1, "greatest": 0.23}}}, "structure": {"cell": {"a": 4.484, "b": 16.769, "c": 4.571}, "sites": [["Pr", "4i", 0, 0.3574, 0], ["Sn", "2a", 0, 0, 0], ["Sn", "2c", 0.5, 0, 0.5], ["Sn", "4j", 0, 0.1912, 0.5]], "relaxed_in": "r²SCAN", "starting_structure": "a calculated one from the Materials Project", "slab": {"atoms": 36, "thickness_A": 13.7, "surface_cell": {"a": 4.48, "b": 16.77, "gamma": 90.0}}}, "ground_state": {"method": "r²SCAN", "program": "our DFT code", "energy_above_hull_meV_per_atom": 0, "magnetic_order_without_4f_moments": "none"}, "notes_on_the_results": {"notes": ["Another cut of this face gives 1.06 J/m², as the mean of its two sides.", "Another cut of this face gives 1.03 J/m²."]}, "run_times": {"this_property": ["The learned potential PET-OMat, first guess at the structure, which DFT may not use (6 atoms): 7 s on 4 vCPUs (Intel Xeon).", "The learned potential PET-OMat, screening and relaxations of candidate slabs, 3 runs (at most 112 atoms): from 46 s (1 face) to 4.0 min (14 faces) on 16 vCPUs, summing to 6.7 min.", "Our DFT code, r²SCAN relaxation in a fixed cell, 6 runs (cell with vacuum): from 9 s (12 atoms, 72 k-points, 5 steps) to 3.4 min (48 atoms, 24 k-points, 10 steps) on 16 vCPUs, summing to 8.2 min.", "Our DFT code, r²SCAN single point, 11 runs: from 22 s (6 atoms, 1,260 k-points) to 3.9 min (48 atoms, 48 k-points, cell with vacuum) on 16 vCPUs (Intel Xeon), summing to 12 min.", "Together these used 7.2 vCPU-hours.", "These runs were for 6 cuts of its faces together."]}}